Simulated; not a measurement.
{"formula": "Ta4NbMo", "space_group": "C2/m", "property": "Bader charges", "method": {"name": "r²SCAN, with Bader's analysis of the density", "program": "our DFT code", "known_error": "In our tests on over 100 crystals, our DFT code's and VASP's mean charges of an element differed by 0.01 e in the median, and by about 0.3 e at most, in perchlorates, where our DFT code's match a calculation with all the electrons."}, "notes": ["A Bader charge is not an oxidation state: in a salt it's usually smaller, and in an alloy it also counts how the atoms share the space.", "Our own script averages the atoms' charges, and gives any maximum of the density on a bond between two like atoms of a non-metal or metalloid to those atoms.", "Electrons between the atoms, as in an electride, count as an atom's unless the density has a maximum there.", "The values leave out spin–orbit coupling."], "structure": {"cell": {"a": 10.4, "b": 3.252, "c": 6.565, "beta": 108.42}, "sites": [["Ta", "4i", 0.3367, 0, 0.1739], ["Ta", "4i", 0.34, 0, 0.6639], ["Nb", "2a", 0, 0, 0], ["Mo", "2c", 0, 0, 0.5]], "relaxed_in": "r²SCAN", "starting_structure": "a calculated one from the Alexandria database"}, "values": {"mean_charges_e": {"Ta": 0.13, "Nb": 0.12, "Mo": -0.65}, "mean_basin_volumes_Å3": {"Ta": 17.6, "Nb": 16.6, "Mo": 18.3}}, "ground_state": {"method": "r²SCAN", "program": "our DFT code", "energy_above_hull_meV_per_atom": 13, "magnetic_order": "none"}, "run_times": {"this_property": ["Our DFT code, r²SCAN single point with Bader charges (6 atoms, 972 k-points): 49 s on 4 vCPUs (AMD EPYC)."]}}